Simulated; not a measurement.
{"formula": "Ni2PtGe", "space_group": "I4/mcm", "property": "relaxed structure and formation energy", "method": {"name": "r²SCAN", "program": "dft", "known_error": "On alloys and other crystals with few anions or none in our tests, it missed measured formation enthalpies by 0.05 eV per atom and volumes by 1.5% on average. Its competing phases and elements may have used any of our builds. Put on one zero, their energies agreed within 0.13 meV per atom in nine of ten, but about one magnetic run in fifty ended in another state."}, "notes": ["A learned potential took the relaxation's first steps, and DFT finished it. No distortion of lower symmetry was looked for, except any that an order of spins or orbitals brings, so the crystal may be unstable against one.", "The values with spin–orbit coupling rest on a further run, with no atom moved. All the others leave it out.", "The hull is built from a list of measured and predicted phases of these elements, in the same method. Most of those were relaxed by a learned potential and then loosely by DFT, which in a few left the potential's cell as it was.", "In our tests the cohesive energies of 22 transition metals missed by 0.4 eV per atom on average, and a compound carries its elements' errors in proportion.", "The states at the Fermi level are averaged over about 0.1 eV.", "The formation energy is relative to ferromagnetic fcc Ni, fcc Pt and diamond Ge."], "values": {"formation_energy_eV_per_atom": -0.281, "energy_above_hull_meV_per_atom": 9, "cohesive_energy_eV_per_atom": 5.0, "band_gap_eV": 0.0, "states_at_fermi_level_per_eV_per_atom": 0.36, "unenhanced_sommerfeld_coefficient_mJ_per_K2_per_mol_of_atoms": 0.84, "density_g_per_cm3": 12.73, "volume_Å3_per_atom": 12.56, "magnetic_order": "none", "formation_energy_with_spin_orbit_eV_per_atom": -0.272, "band_gap_with_spin_orbit_eV": 0.0, "states_at_fermi_level_with_spin_orbit_per_eV_per_atom": 0.35, "dimensions_of_bonding": 3, "is_polar": false, "nearest_neighbours_Å": {"Ni–Ge": 2.41, "Pt–Ge": 2.6}, "neighbours": {"Ni": "4 Ge (2 at 2.41 and 2 at 2.84 Å), 4 Pt at 2.63 Å and 4 Ni at 2.64 Å", "Pt": "4 Ge at 2.60 Å and 8 Ni at 2.63 Å [cuboctahedron]", "Ge": "8 Ni (4 at 2.41 and 4 at 2.84 Å) and 4 Pt at 2.60 Å [cuboctahedron]"}, "shortest_distances_of_other_pairs_Å": {"Pt–Pt": 3.68, "Ge–Ge": 3.68}, "lowest_mixture_of_other_formulas": [{"formula": "NiPtGe", "space_group": "P4/nmm", "share_of_atoms": 0.6, "formation_energy_eV_per_atom": -0.371, "structure_is_by_analogy": true}, {"formula": "Ni3Ge", "space_group": "Pm-3m", "share_of_atoms": 0.2, "formation_energy_eV_per_atom": -0.244, "structure_is_from": "the Materials Project"}, {"formula": "Ni3Pt", "space_group": "Pm-3m", "share_of_atoms": 0.2, "formation_energy_eV_per_atom": -0.09, "structure_is_from": "the Materials Project"}], "energy_above_that_mixture_meV_per_atom": 9}, "structure": {"cell": {"a": 5.203, "c": 7.424}, "sites": [["Ni", "8h", 0.2087, 0.7087, 0], ["Pt", "4a", 0, 0, 0.25], ["Ge", "4b", 0, 0.5, 0.25]], "relaxed_in": "r²SCAN", "before_relaxation": {"source": "a calculated one, made by putting other elements into a structure from the Materials Project or the Crystallography Open Database and relaxing it with the learned potential PET-OMat", "space_group": "I4/mcm", "cell": {"a": 5.254, "c": 7.468}, "sites": [["Ni", "8h", 0.2112, 0.7112, 0], ["Pt", "4a", 0, 0, 0.25], ["Ge", "4b", 0, 0.5, 0.25]]}}, "notes_on_the_results": {"notes": ["Another structure of this formula, one from Alexandria in space group P4/mmm, lies 9 meV per atom above the crystal.", "No lower state came from starting with parallel or opposed spins."]}, "run_times": {"relaxation_and_ground_state": ["r²SCAN single point, 12 runs: from 4 s (8 atoms, 300 k-points, light settings) to 32 s (8 atoms, 7×7×7 k-mesh, spin-polarised, light settings) on 4 vCPUs (AMD EPYC), summing to 3.6 min.", "r²SCAN relaxation (8 atoms, 7×7×7 k-mesh, 7 steps): 23 s on 4 vCPUs (AMD EPYC).", "r²SCAN single point with band energies (8 atoms, 432 k-points, bands at 200 k-points): 22 s on 4 vCPUs (AMD EPYC).", "r²SCAN single point with density of states (8 atoms, 6×6×6 k-mesh, 12×12×12 k-mesh for the density of states): 8 s on 4 vCPUs (AMD EPYC).", "r²SCAN+SOC single point with density of states (8 atoms, 6×6×6 k-mesh, 12×12×12 k-mesh for the density of states): 21 s on 16 vCPUs (AMD EPYC).", "Together these used 23 vCPU-minutes."]}}